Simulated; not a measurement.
{"formula": "Y2UAs3", "space_group": "I4/mmm", "property": "magnetic ground state among collinear orders", "method": {"name": "r²SCAN", "program": "dft", "known_error": "On compounds of Ce, Yb and the actinides in our tests, it told rightly whether a magnet has a net moment or is an antiferromagnet in 29 of 41, and gave moments to 30 of 43 that have no magnetic order. Its competing phases and elements may have used any of our builds. Put on one zero, their energies agreed within 0.13 meV per atom in nine of ten, but about one magnetic run in fifty ended in another state."}, "notes": ["The moments are spins alone, and a site's is that within a sphere whose radius is about 0.4 of its atom's shortest bond.", "A label such as As1 counts that element's sites, in the structure's order.", "The values with spin–orbit coupling rest on a further run, with no atom moved and the spins started along c. All the others leave it out. A small change in an actinide's spin doesn't show that the coupling matters little.", "The polarisation is averaged over about 0.1 eV.", "A partly filled 5f shell has several states in r²SCAN, and a calculation can end in one that is up to 0.1 eV per atom above the lowest, with another gap and another ranking of the magnetic orders. In our tests, r²SCAN's volumes for metals with moments on uranium ran from 4% too small to 7% too large.", "The moments on uranium are the spins alone, without the orbital moment, which opposes the spin and is usually as large or larger. The real moments on uranium, and their order, may be quite different, and in many such metals they vanish.", "DFT can miss strong correlation in the 5f bands of uranium, so the real states at the Fermi level may be quite different.", "r²SCAN can give a metal moments that are too large, or that the real one lacks, and can choose the wrong order."], "caution": "Some of these results are doubtful; see the notes after them.", "structure": {"cell": {"a": 4.139, "c": 17.478}, "sites": [["Y", "4e", 0, 0, 0.3326], ["U", "2a", 0, 0, 0], ["As", "2b", 0, 0, 0.5], ["As", "4e", 0, 0, 0.1665]], "relaxed_in": "r²SCAN", "starting_structure": "a calculated one from the Alexandria database"}, "values": {"magnetic_order": "ferromagnetic", "kind_of_order_is_decided_in_this_method": false, "net_moment_μB_per_formula_unit": 2.67, "magnetisation_T": 0.21, "site_moments_μB": {"U": 2.32, "As1": -0.07}, "spin_polarisation_at_fermi_level_percent": 48, "with_spin_orbit": {"sizes_of_spin_moments_μB": {"U": 2.19}, "net_spin_moment_μB_per_formula_unit": 2.62}, "without_it_on_the_same_k_points": {"sizes_of_spin_moments_μB": {"U": 2.35}, "net_spin_moment_μB_per_formula_unit": 2.78}, "list_of_orders_from_another_structure_or_filling": [{"order": "spins opposed in all of the U–U pairs at 4.13 Å and half at 9.21 Å", "energy_meV_per_magnetic_atom": -88}, {"order": "spins opposed in half of the U–U pairs at 4.13 Å and half at 9.21 Å", "energy_meV_per_magnetic_atom": -80}, {"order": "spins opposed in none of the U–U pairs at 4.13 Å and all at 9.21 Å", "energy_meV_per_magnetic_atom": -14.8}, {"order": "parallel spins", "energy_meV_per_magnetic_atom": 0}]}, "ground_state": {"method": "r²SCAN", "program": "dft", "energy_above_hull_meV_per_atom": 11}, "notes_on_the_results": {"notes": ["By their coarse meshes of k-points, the list's energies can be several meV off.", "The magnetic order is undecided, since an order that lay near or below parallel spins in rougher runs has no final run on this structure. The values are for the lowest that has one.", "This is the lowest state found from five collinear starts. The list's distances and energies, per U, are from rougher runs with fewer k-points, on the structure to which parallel spins first relaxed. With the two compared states relaxed and with the full k-points, the best other state lies 49 meV per U higher. The list leaves out the state without moments, which lies at +1018.", "Parallel spins gain 139 meV per U by a distortion that changes the crystal's symmetry, to which an opposed order led. Much of that gain may come from another filling of the f orbitals, and not from the atoms' moves.", "Another order, which lay 14.8 meV per U below parallel spins in the rougher runs, has no final run on this state's structure. So their lead may be smaller.", "The list is from before parallel spins gained 139 meV per U, so its differences hold much of that gain, and aren't couplings of the spins."]}}